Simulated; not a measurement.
{"formula": "Sr2MgSn6", "space_group": "P-3m1", "property": "electric field gradients and quadrupole couplings", "method": {"name": "r²SCAN", "program": "dft", "known_error": "In our tests on 74 crystals, 83 quadrupole couplings of various elements lay typically 10% from the measured ones, and within 25% four times in five, though small ones can be far off."}, "notes": ["The gradients are for atoms at rest. Vzz is the tensor's principal value of largest size. A coupling is the size of eQVzz/h, for the isotope's tabulated quadrupole moment Q (Stone, IAEA, INDC(NDS)-0833, 2021).", "Spin–orbit coupling is left out, which can move the gradients at and beside Sn. In our tests it moved some heavy elements' by next to nothing, and Bi's in Bi₂Se₃ by over half.", "The remaining notes are on the crystal's structure and ground state.", "r²SCAN puts grey tin, the reference for Sn, about 0.1 eV per atom too far below white tin, the metal (against the real difference in Mehl et al., arXiv:2010.07168). So a metal's formation energy can be about 0.1 eV too high for each Sn atom, as our fit to measured intermetallics also finds, with a wide scatter. That changes its energy above the hull only where elemental Sn is a competing phase."], "caution": "Some of these results are doubtful; see the notes after them.", "values": {"sites": {"Sr": {"Vzz_1e21_V_per_m2": -1.0, "asymmetry": 0.0, "isotope": "87Sr", "quadrupole_coupling_size_MHz": 7.38, "highest_NQR_line_MHz": 1.23}, "Mg": {"Vzz_1e21_V_per_m2": -0.8, "asymmetry": 0.0, "Vzz_axis": "along c", "isotope": "25Mg", "quadrupole_coupling_size_MHz": 3.83, "highest_NQR_line_MHz": 1.15}, "Sn": {"Vzz_1e21_V_per_m2": -10.6, "asymmetry": 0.91}}}, "structure": {"cell": {"a": 6.968, "c": 6.199}, "sites": [["Sr", "2d", "1/3", "2/3", 0.1636], ["Mg", "1a", 0, 0, 0], ["Sn", "6i", 0.1828, 0.8172, 0.6675]], "relaxed_in": "r²SCAN", "starting_structure": "a calculated one from the Alexandria database"}, "ground_state": {"method": "r²SCAN", "program": "dft", "energy_above_hull_meV_per_atom": 54, "magnetic_order": "none"}, "notes_on_the_results": {"notes": ["At Sr and Sn, a coarser mesh of k-points may change the gradient by up to a quarter, or by 0.04 × 10²¹ V/m² where it is small.", "Where the asymmetry is near 1, Vzz's sign and axis say little."]}, "run_times": {"this_property": ["r²SCAN single point with electric field gradients, 2 runs (9 atoms): 10 s (900 k-points) and 17 s (1,911 k-points) on 16 vCPUs (AMD EPYC)."]}}